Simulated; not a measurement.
{"formula": "SrAg2O3", "space_group": "Pmmn", "property": "phonon spectrum", "method": {"name": "harmonic phonons by finite displacements in r²SCAN", "program": "Our DFT code for the forces and phonopy 4.13 for the interpolation, with our own scripts for the force constants and sums", "known_error": "In our tests of r²SCAN, 11 of 136 crystals with a measured structure had an imaginary mode, and in 7 crystals whose lowest mode was at 20i to 73i cm⁻¹, VASP's lay within 9 cm⁻¹ of it."}, "notes": ["The force constants are from frozen waves at 8 distinct wavevectors, on a superlattice that is at least 7 Å across.", "The electrons are smeared by 0.15 eV, which weakens any anomaly that comes from the Fermi surface.", "The zone's boundary is listed only where a wave doubles the cell.", "In a metal an imaginary mode can depend on the functional: in our test on a compound without moments, one of about 70i cm⁻¹ in r²SCAN was a real 75 in PBEsol.", "The k-points can move a metal's low modes far: in our tests a denser mesh raised one by half in one metal, and made a large imaginary one real in another.", "The dispersion's lines are in the reciprocal axes of the conventional cell, and run from Γ up to the wave that doubles the primitive cell. A point with * is interpolated, which is least sure for the lowest branches, and can make a real mode imaginary. On a superlattice under 10 Å across, a low mode with * can be off by half or more, as one was in our test of HfVGe.", "A negative frequency is an imaginary one.", "Wavevectors q are in the reciprocal axes of the conventional cell."], "caution": "Some of these results are doubtful; see the notes after them.", "structure": {"origin_choice": 2, "cell": {"a": 4.491, "b": 10.794, "c": 3.802}, "sites": [["Ag", "4e", 0.25, 0.584, 0.1433], ["Sr", "2a", 0.25, 0.25, 0.3601], ["O", "2b", 0.25, 0.75, 0.4099], ["O", "4e", 0.25, 0.0866, 0.8769]], "relaxed_in": "r²SCAN", "starting_structure": "a calculated one from the Alexandria database"}, "values": {"has_imaginary_modes": true, "most_imaginary_frequency_cm-1": -282, "most_imaginary_at": "q = (1/2, 0, 0)", "highest_frequency_cm-1": 518, "optical_frequencies_at_gamma_cm-1": [63, 71, 73, 81, 86, 112, 116, 119, 132, 132, 140, 142, 147, 163, 174, 270, 270, 272, 279, 352, 374, 376, 377, 378, 389, 397, 399, 410, 423, 457, 481, 509, 509], "frequencies_at_zone_boundary_cm-1": {"q = (1/2, 0, 0)": [-282, -282, -186, -186, 69, 69, 69, 69, 71, 71, 96, 96, 107, 107, 108, 108, 171, 171, 179, 179, 201, 201, 239, 239, 243, 243, 321, 321, 377, 377, 390, 390, 480, 480, 502, 502], "q = (1/2, 1/2, 0)": [-277, -277, -191, -191, 66, 66, 69, 69, 77, 77, 94, 94, 102, 102, 111, 111, 170, 170, 179, 179, 200, 200, 241, 241, 244, 244, 319, 319, 364, 364, 423, 423, 448, 448, 515, 515], "q = (1/2, 0, 1/2)": [-275, -275, -195, -195, 58, 58, 74, 74, 105, 105, 110, 110, 122, 122, 127, 127, 170, 170, 184, 184, 192, 192, 254, 254, 277, 277, 336, 336, 381, 381, 395, 395, 452, 452, 504, 504], "q = (1/2, 1/2, 1/2)": [-274, -274, -196, -196, 56, 56, 86, 86, 93, 93, 105, 105, 127, 127, 131, 131, 167, 167, 186, 186, 192, 192, 251, 251, 279, 279, 338, 338, 365, 365, 428, 428, 430, 430, 506, 506], "q = (0, 1/2, 0)": [26, 26, 37, 37, 64, 64, 92, 92, 113, 113, 121, 121, 130, 130, 157, 157, 163, 163, 272, 272, 276, 276, 353, 353, 377, 377, 380, 380, 418, 418, 424, 424, 445, 445, 518, 518], "q = (0, 0, 1/2)": [32, 55, 65, 69, 78, 80, 80, 85, 87, 105, 116, 127, 139, 143, 145, 152, 186, 194, 276, 289, 303, 305, 373, 377, 378, 381, 382, 387, 399, 402, 414, 426, 445, 458, 508, 509], "q = (0, 1/2, 1/2)": [52, 52, 63, 63, 66, 66, 90, 90, 106, 106, 118, 118, 142, 142, 146, 146, 190, 190, 281, 281, 304, 304, 377, 377, 379, 379, 381, 381, 406, 406, 421, 421, 447, 447, 509, 509]}, "dispersion_cm-1": {"(ζ, 0, 0)": {"ζ = 0": [0, 0, 0, 63, 71, 73, 81, 86, 112, 116, 119, 132, 132, 140, 142, 147, 163, 174, 270, 270, 272, 279, 352, 374, 376, 377, 377, 389, 397, 399, 410, 423, 457, 481, 509, 510], "ζ = 1/4*": [-74, -67, 29, 53, 58, 60, 74, 79, 85, 87, 107, 107, 120, 121, 124, 141, 177, 185, 212, 244, 247, 253, 259, 259, 262, 277, 333, 355, 393, 393, 398, 405, 469, 481, 507, 507], "ζ = 1/2": [-282, -282, -186, -186, 69, 69, 69, 69, 71, 71, 96, 96, 107, 107, 108, 108, 171, 171, 179, 179, 201, 201, 239, 239, 243, 243, 321, 321, 377, 377, 390, 390, 480, 480, 502, 502]}, "(0, ζ, 0)": {"ζ = 0": [0, 0, 0, 63, 71, 73, 81, 86, 112, 116, 119, 132, 132, 140, 142, 147, 163, 174, 270, 270, 272, 279, 352, 374, 376, 377, 377, 389, 397, 399, 410, 423, 457, 481, 509, 510], "ζ = 1/4*": [13, 18, 23, 55, 56, 82, 82, 96, 99, 119, 122, 128, 130, 131, 151, 153, 161, 171, 271, 271, 273, 278, 351, 364, 376, 377, 377, 386, 406, 413, 415, 422, 447, 468, 514, 514], "ζ = 1/2": [26, 26, 37, 37, 64, 64, 92, 92, 113, 113, 121, 121, 130, 130, 157, 157, 163, 163, 272, 272, 276, 276, 353, 353, 377, 377, 380, 380, 418, 418, 424, 424, 445, 445, 518, 518]}, "(0, 0, ζ)": {"ζ = 0": [0, 0, 0, 63, 71, 73, 81, 86, 112, 116, 119, 132, 132, 140, 142, 147, 163, 174, 270, 270, 272, 279, 352, 374, 376, 377, 377, 389, 397, 399, 410, 423, 457, 481, 509, 510], "ζ = 1/4*": [33, 35, 56, 57, 77, 79, 80, 84, 91, 114, 127, 129, 136, 141, 150, 154, 162, 184, 274, 283, 284, 297, 364, 374, 377, 378, 382, 388, 398, 400, 412, 425, 449, 468, 509, 509], "ζ = 1/2": [32, 55, 65, 69, 78, 80, 80, 85, 87, 105, 116, 127, 139, 143, 145, 152, 186, 194, 276, 289, 303, 305, 373, 377, 378, 381, 382, 387, 399, 402, 414, 426, 445, 458, 508, 509]}}, "density_of_states": {"bin_width_cm-1": 40, "percent_of_modes": [2, 12, 14, 11, 9, 2, 10, 4, 5, 8, 7, 5, 6], "percent_imaginary": 5.5}, "mean_frequency_cm-1": null, "zero_point_energy_meV_per_atom": null, "vibrational_entropy_J_per_K_mol_atoms": null, "isochoric_heat_capacity_J_per_K_mol_atoms": null}, "ground_state": {"method": "r²SCAN", "program": "our DFT code", "energy_above_hull_meV_per_atom": 73, "magnetic_order": "none"}, "notes_on_the_results": {"notes": ["The imaginary modes weren't calculated again with more k-points, although too few can make one where the bands are steep.", "There are imaginary modes at 4 of the 8 wavevectors that were calculated. The lowest calculated mode is 282i cm⁻¹ at q = (1/2, 0, 0). It has 99% of its kinetic energy on O, and moves the atoms mostly along a. O moves furthest. So the crystal, as calculated, would distort at 0 K.", "The sums over the modes don't count as values, since they need every mode to be real. With every imaginary mode, which is 5.5% of all, taken as a real one of the same size, the sums over the zone give a mean frequency of 233 cm⁻¹, a zero-point energy of 43.3 meV per atom, and at 298 K an entropy of 29.6 and a heat capacity of 21.9 J/(K·mol of atoms). The lowest gap in the spectrum runs from 481 to 502 cm⁻¹.", "It's calculated as a metal, without LO–TO splitting, so if the real crystal has a gap, the top of each band of modes may be too low.", "The remaining notes are on the crystal's structure and ground state.", "Learned potentials relaxed some other structures of this formula and put them higher, and DFT didn't calculate them, so one may still be lower.", "By the formula's charges, there are holes on its Ag or its anions, which r²SCAN may spread too far. So the real crystal may have moments or a gap, as most other salts with such holes do in our calculations."]}, "run_times": {"this_property": ["Our DFT code, r²SCAN single point (12 atoms, 384 k-points): 24 s on 4 vCPUs (AMD EPYC).", "Our DFT code, r²SCAN single point, 50 runs: from 16 s (12 atoms, 384 k-points) to 84 s (24 atoms, 192 k-points) on 16 vCPUs, summing to 33 min.", "phonopy, phonon spectrum and thermal properties from given force constants (12 atoms): 2 s on 4 vCPUs (AMD EPYC).", "phonopy, phonon density of states from given force constants (12 atoms): 2 s on 4 vCPUs (AMD EPYC).", "phonopy, phonon dispersion from given force constants (12 atoms): 2 s on 4 vCPUs (AMD EPYC).", "Together these used 8.9 vCPU-hours."]}}